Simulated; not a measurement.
{"formula": "Tl3GeTe3", "space_group": "P-1", "property": "orbital make-up of the electronic states", "method": {"name": "r²SCAN+rVV10, with Löwdin's projections of the states", "program": "our DFT code", "known_error": "In our tests on 61 crystals, our DFT code and VASP agreed within 0.05 eV on a centre and 1 point on a share nine times in ten, but another choice of orbitals often changes a share by 10 to 60% of itself, and typically moves a centre by 0.1 eV, or by 0.3 for an early metal's d and 0.7 for a metal's p."}, "notes": ["Our DFT code projects the states on free atoms' orbitals, made orthogonal by Löwdin's method, and our own script averages over energy, so counts and shares are approximate.", "A shell's centre is the mean energy of the middle 80% of its filled states, over all its element's atoms, and its marks are the means around their 10% and 90% points. Its count includes its share of the bonds, so a formally empty shell has one too.", "Energies are from the valence-band top, and states are counted down to −17 eV. A shell may have gaps between its marks, so its centre is a mean and needn't be a level. Weight in a distant band can pull a mark far out, and the centre too.", "The shares of the highest filled and the lowest empty state are means over any states that are degenerate with them. Those within 0.3 eV can differ, since a flatter band nearby can outweigh that state.", "The rest of the states lies in shells that aren't named, such as most elements' outer s, or in no orbital, as between the atoms.", "These states are calculated without spin–orbit coupling, which would split Te 5p and Tl 6p.", "The remaining notes are on the crystal's structure and ground state.", "Without spin–orbit coupling, a narrow gap in r²SCAN+rVV10 of a compound of Sb, Te, Hg or Tl can be too wide as well as too narrow.", "With spin–orbit coupling a gap in r²SCAN+rVV10 is usually too narrow, so it needn't be nearer the real one than the gap without."], "caution": "The crystal's structure or ground state is in some doubt; see the notes after the results.", "structure": {"cell": {"a": 9.477, "b": 9.712, "c": 10.528, "alpha": 89.39, "beta": 83.5, "gamma": 79.01}, "sites": [["Tl", "2i", 0.01, 0.3824, 0.3579], ["Tl", "2i", 0.141, 0.2232, 0.9129], ["Tl", "2i", 0.1843, 0.7155, 0.2374], ["Tl", "2i", 0.3082, 0.8501, 0.8418], ["Tl", "2i", 0.4029, 0.0408, 0.3564], ["Tl", "2i", 0.4023, 0.4343, 0.6547], ["Ge", "2i", 0.0778, 0.9818, 0.5859], ["Ge", "2i", 0.4076, 0.4272, 0.0151], ["Te", "2i", 0.0825, 0.0712, 0.2115], ["Te", "2i", 0.1853, 0.208, 0.594], ["Te", "2i", 0.1841, 0.5627, 0.9163], ["Te", "2i", 0.2858, 0.7701, 0.524], ["Te", "2i", 0.3671, 0.3818, 0.2573], ["Te", "2i", 0.5034, 0.1957, 0.8909]], "relaxed_in": "r²SCAN+rVV10", "starting_structure": "a calculated one from the Materials Project"}, "values": {"filled_shells": {"Tl 6s": {"electrons_per_atom": 1.9, "centre_eV": -4.97, "lower_mark_eV": -6.4, "upper_mark_eV": -1.3}, "Tl 6p": {"electrons_per_atom": 1.1, "centre_eV": null, "lower_mark_eV": null, "upper_mark_eV": -0.9}, "Ge 4s": {"electrons_per_atom": 1.4, "centre_eV": -9.21, "lower_mark_eV": -12.6, "upper_mark_eV": -5.1}, "Ge 4p": {"electrons_per_atom": 2.5, "centre_eV": null, "lower_mark_eV": null, "upper_mark_eV": -1.7}, "Te 5s": {"electrons_per_atom": 1.7, "centre_eV": -10.64, "lower_mark_eV": -12.2, "upper_mark_eV": -6.4}, "Te 5p": {"electrons_per_atom": 4.2, "centre_eV": -2.05, "lower_mark_eV": -5.4, "upper_mark_eV": -0.6}}, "shares_within_0.3_eV_of_the_valence_band_top_percent": {"Te 5p": 67, "Tl 6s": 19, "Tl 6p": 9, "Ge 4p": 3, "Te 5s": 1, "the rest": 1}, "shares_within_0.3_eV_of_the_conduction_band_bottom_percent": {"Tl 6p": 34, "Te 5p": 34, "Ge 4s": 18, "Te 5s": 4, "Ge 4p": 4, "Tl 6s": 3, "the rest": 3}, "shares_of_the_highest_filled_state_percent": {"Te 5p": 69, "Tl 6s": 19, "Tl 6p": 9, "Ge 4p": 1, "Te 5s": 1, "the rest": 1}, "shares_of_the_lowest_empty_state_percent": {"Tl 6p": 43, "Te 5p": 30, "Ge 4s": 18, "Te 5s": 3, "Tl 6s": 2, "Ge 4p": 1, "the rest": 2}}, "ground_state": {"method": "r²SCAN+rVV10", "program": "our DFT code", "energy_above_hull_meV_per_atom": 0, "magnetic_order": "none"}, "notes_on_the_results": {"notes": ["Part of Tl 6p lies far down, among the s bands, which pull its lower mark down to −11.2 eV, and can pull its centre too, which comes out at −3.54 eV, so neither is given as a value.", "Part of Ge 4p lies far down, among the s bands, which pull its lower mark down to −10.9 eV, and can pull its centre too, which comes out at −4.55 eV, so neither is given as a value.", "The remaining notes are on the crystal's structure and ground state.", "The ground state's band edges weren't searched for again with spin–orbit coupling, so its gap with that may be too wide."]}, "run_times": {"this_property": ["Our DFT code, r²SCAN+rVV10 single point with density of states (28 atoms, 36 k-points, 6×6×6 k-mesh for the density of states): 5.4 min on 16 vCPUs (AMD EPYC)."]}}